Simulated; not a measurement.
{"formula": "La2Ni3RuGa4", "space_group": "P-4m2", "property": "electric field gradients and quadrupole couplings", "method": {"name": "r²SCAN", "program": "our DFT code", "known_error": "In our tests on 74 crystals, 83 quadrupole couplings of various elements lay typically 10% from the measured ones, and within 25% four times in five, though small ones can be far off."}, "notes": ["The gradients are for atoms at rest. Vzz is the tensor's principal value of largest size. A coupling is the size of eQVzz/h, for the isotope's tabulated quadrupole moment Q (Stone, IAEA, INDC(NDS)-0833, 2021). A site's number counts its element's sites in the structure's order."], "caution": "Some of these results are doubtful; see the notes after them.", "values": {"sites": {"La": {"Vzz_1e21_V_per_m2": 0.69, "asymmetry": 0.6, "isotope": "139La", "quadrupole_coupling_size_MHz": 3.42, "highest_NQR_line_MHz": 0.706}, "Ni1": {"Vzz_1e21_V_per_m2": 1.62, "asymmetry": 0.0, "isotope": "61Ni", "quadrupole_coupling_size_MHz": 6.34, "highest_NQR_line_MHz": 3.17}, "Ni2": {"Vzz_1e21_V_per_m2": -1.87, "asymmetry": 0.02, "isotope": "61Ni", "quadrupole_coupling_size_MHz": 7.32, "highest_NQR_line_MHz": 3.66}, "Ru": {"Vzz_1e21_V_per_m2": 6.63, "asymmetry": 0.0, "isotope": "101Ru", "quadrupole_coupling_size_MHz": 73.8, "highest_NQR_line_MHz": 22.1}, "Ga1": {"Vzz_1e21_V_per_m2": -1.67, "asymmetry": 0.0, "Vzz_axis": "along c", "isotope": "69Ga", "quadrupole_coupling_size_MHz": 6.9, "highest_NQR_line_MHz": 3.45}, "Ga2": {"Vzz_1e21_V_per_m2": -1.26, "asymmetry": 0.0, "Vzz_axis": "along c", "isotope": "69Ga", "quadrupole_coupling_size_MHz": 5.22, "highest_NQR_line_MHz": 2.61}, "Ga3": {"Vzz_1e21_V_per_m2": 3.31, "asymmetry": 0.36, "Vzz_axis": "at right angles to c", "isotope": "69Ga", "quadrupole_coupling_size_MHz": 13.7, "highest_NQR_line_MHz": 6.99}}}, "structure": {"cell": {"a": 4.242, "c": 9.806}, "sites": [["La", "2g", 0, 0.5, 0.2436], ["Ni", "1a", 0, 0, 0], ["Ni", "2g", 0, 0.5, 0.6237], ["Ru", "1b", 0.5, 0.5, 0], ["Ga", "1c", 0.5, 0.5, 0.5], ["Ga", "1d", 0, 0, 0.5], ["Ga", "2g", 0, 0.5, 0.8729]], "relaxed_in": "r²SCAN", "starting_structure": "a calculated one from the Alexandria database"}, "ground_state": {"method": "r²SCAN", "program": "our DFT code", "energy_above_hull_meV_per_atom": 1, "magnetic_order": "none"}, "notes_on_the_results": {"notes": ["By Löwdin's projections, Ga1's p orbital along the axis of Vzz holds 0.81 electrons, and the two across it 0.75 each on average; Ga2's p orbital along the axis of Vzz holds 0.81 electrons, and the two across it 0.75 each on average; Ga3's p orbital along the axis of Vzz holds 0.81 electrons, and the two across it 0.80 each on average. These counts move charge from anions to cations, so they compare only between sites with like neighbours, and to about 0.03 electron. In our tests an imbalance of under 0.2 electron followed the gradient poorly.", "The gradient at Ni1 and Ni2 is less sure than the known error says. In our repeats of gradients over 0.3 × 10²¹ V/m² that passed our other checks, our DFT code's and VASP's sizes differed by over a quarter at 17 of 48 sites of Ni and 12 of 44 of Ir, against 4% of all others.", "At La, Ni1, Ni2 and Ru, a coarser mesh of k-points may change the gradient by up to a quarter, or by 0.04 × 10²¹ V/m² where it is small."]}, "run_times": {"this_property": ["Our DFT code, r²SCAN single point with electric field gradients, 2 runs (10 atoms): 24 s (1,152 k-points) and 43 s (2,250 k-points) on 16 vCPUs (AMD EPYC).", "Our DFT code, r²SCAN single point (10 atoms, 486 k-points): 62 s on 4 vCPUs (AMD EPYC).", "Together these used 22 vCPU-minutes."]}}